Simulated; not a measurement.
{"formula": "Sr2AgZn", "space_group": "P2_1/m", "property": "orbital make-up of the electronic states", "method": {"name": "r²SCAN, with Löwdin's projections of the states", "program": "our DFT code", "known_error": "In our tests on 61 crystals, our DFT code and VASP agreed within 0.05 eV on a centre and 1 point on a share nine times in ten, but another choice of orbitals often changes a share by 10 to 60% of itself, and typically moves a centre by 0.1 eV, or by 0.3 for an early metal's d and 0.7 for a metal's p."}, "notes": ["Our DFT code projects the states on free atoms' orbitals, made orthogonal by Löwdin's method, and our own script averages over energy, so counts and shares are approximate.", "A shell's centre is the mean energy of the middle 80% of its filled states, over all its element's atoms, and its marks are the means around their 10% and 90% points. Its count includes its share of the bonds, so a formally empty shell has one too.", "In our tests against measurement (in arXiv:1505.05245 and arXiv:2007.11150), r²SCAN put the d states of Zn and Cd 1.6 to 3.2 eV too high.", "Energies are from the Fermi level, and states are counted down to −12 eV, or −17 for Zn 3d. A shell may have gaps between its marks, so its centre is a mean and needn't be a level. Weight in a distant band can pull a mark far out, and the centre too.", "Densities of states are of both spins, and are converged to about 5%, except beside narrow peaks and in dips. Those at the Fermi level are averaged over about 0.1 eV, so beside a steep edge they take in its tail.", "The empty d shell of Sr is projected on for the shares, and not for the counts.", "The d shell of Sr is wide enough to take in part of the neighbours' states, so its weight at the Fermi level can be too high."], "caution": "Some of these results are doubtful; see the notes after them.", "structure": {"cell": {"a": 6.373, "b": 4.618, "c": 9.112, "beta": 109.29}, "sites": [["Sr", "2e", 0.2126, 0.25, 0.4294], ["Sr", "2e", 0.7136, 0.25, 0.9286], ["Ag", "2e", 0.1616, 0.25, 0.7801], ["Zn", "2e", 0.6585, 0.25, 0.2799]], "relaxed_in": "r²SCAN", "starting_structure": "a calculated one from the Alexandria database"}, "values": {"filled_shells": {"Ag 4d": {"electrons_per_atom": 9.9, "centre_eV": -5.08, "lower_mark_eV": -5.4, "upper_mark_eV": -4.8}, "Zn 3d": {"electrons_per_atom": 10.0, "centre_eV": -7.45, "lower_mark_eV": -7.5, "upper_mark_eV": -7.4}}, "states_at_the_fermi_level_per_eV_per_atom": 0.67, "mean_states_per_eV_per_atom_in_ranges_from_the_fermi_level": {"−1.5 to 0 eV": 0.46, "−0.3 to 0 eV": 0.62, "0 to 0.3 eV": 0.81, "0 to 1.5 eV": 0.95}, "shares_at_the_fermi_level_percent": {"Sr 4d": 57, "Ag 4d": 1, "the rest": 42}, "states_at_the_fermi_level_per_eV_per_atom_of_its_element": {"Sr 4d": 0.77, "Ag 4d": 0.032, "Zn 3d": 0.004}}, "ground_state": {"method": "r²SCAN", "program": "our DFT code", "energy_above_hull_meV_per_atom": 6, "magnetic_order": "none"}, "notes_on_the_results": {"notes": ["Within 1.5 eV of the Fermi level the density of states, per eV and atom and averaged over about 0.1 eV, is highest (1.20) at +1.05 eV. Within 1.5 eV of the Fermi level it is lowest (0.23) at the lower end of that range.", "The rest of the states lies in shells that aren't named, such as most elements' outer s, or in no orbital, as between the atoms. At the Fermi level it is so large that the named shells are a poor description. Most metals' empty p shells aren't projected on, so their neighbours' counts and shares take in part of that weight."]}, "run_times": {"this_property": ["Our DFT code, r²SCAN single point with density of states, 2 runs (8 atoms, 192 k-points, 1,232-point k-mesh for the density of states): 37 to 42 s each on 16 vCPUs (AMD EPYC).", "Of these, the runs added for the analysis of the shells (methods run: r²SCAN) used 9.9 vCPU-minutes.", "Of these, the runs added for the analysis of the Fermi level (methods run: r²SCAN) used 11 vCPU-minutes.", "A calculation may also rest on runs that weren't added for it."]}}